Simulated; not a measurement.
{"molecule": "SiF3(iPr-amd)", "what": "The cross section and rate for the ionisation of (N,N'-diisopropylacetamidinato)trifluorosilane by electrons, with its polarisability, in the gas", "formula": "C8H17F3N2Si", "ligands": {"iPr-amd": "N,N'-diisopropylacetamidinato"}, "about": "Each species is calculated as one molecule in vacuum, in its lowest form found. Molecules are chosen to fill series, and some have never been made.", "series": ["The ions of Si(iPr-amd)X3, in the gas", "The ions of SiF3X, in the gas"], "method": {"structure": "The lowest form found of the neutral, a singlet, from starts that the learned potential OrbMol-v2 proposed. It was relaxed in ωB97X-D3(BJ), in PySCF.", "cross_section": "The binary-encounter-Bethe (BEB) model of Kim and Rudd (Phys. Rev. A 50, 3954), a formula with no fitted constant, on the binding and kinetic energies of Hartree–Fock orbitals from PySCF 2.15.1. Those are in def2-TZVP. The level with the largest share (99%) of the orbital that ωB97X-D3(BJ)'s ion lacks is moved to ωB97M-V's vertical ionisation energy, as is any that lies above that, and the others keep Hartree–Fock's energies, which are often too deep. The rates depend strongly on those levels, so they're rougher than the peak. It's the total over all the ions that a collision gives, but leaves out excitation followed by autoionisation. Orbitals of like energies are listed together. Atoms beyond Ne have that basis uncontracted, and SBKJC core potentials, after Huo and Kim (Chem. Phys. Lett. 319, 576). Ionisation from those cores is left out.", "on_G₀W₀'s_levels": "The same sum, on ωB97X-D3(BJ)'s orbitals in that basis, with their binding energies from PySCF's G₀W₀ (density-fitted, by analytic continuation), and with no level moved. Each estimates a band of the photoelectron spectrum, without spin–orbit coupling, though beyond about 20 eV a real band often breaks up into satellites. Levels that DFT puts deeper than 40 eV only keep DFT's energies, and are marked so. A level's make-up is Löwdin's, in the free atoms' orbitals.", "dipole_and_polarisability": "ωB97M-V without its VV10 term, in PySCF, with all electrons in x2c-TZVPPall and diffuse functions. The polarisability is the electronic part alone, from the dipole in small static fields."}, "checks_against_measurements": ["On 13 measured peak cross sections of main-group molecules (etchants, CO2 and halides of Si, Ga, Ge and Sn), BEB on Hartree–Fock's levels is off by a mean of 1.54 Å² (20.6%), and it misses the limits that were set beforehand (20% in values, 50% in their differences, and 85% of those with the right sign). Its mean signed error is -9.8%, and its largest is 3.71 Å². Its differences between related molecules are 38% off, and 10 of the 11 that are clearly not zero have the right sign. On those 13, BEB on G₀W₀'s levels is off by 22.7%, and misses the limits too. On 7 more (alcohols, oxides of nitrogen and C2H2), which are too few to judge, the two are off by 12.5% and 20.6%, or 16.1% and 19.5% with a rough value for SiMe4.", "The rates, and the cross sections away from the peak, aren't checked.", "On 240 measured photoelectron bands up to 20 eV, of 50 small closed-shell molecules with no metal (matched in order), G₀W₀ is off by a mean of 0.24 eV (1.6%) and at most 1.0 eV, which passes the limit of 3% that was set beforehand. On 58 measured first bands of closed shells, many with heavy atoms, G₀W₀ is off by a mean of 0.15 eV (1.3%) and at most 0.5 eV, which passes the limit of 3% that was set beforehand. Radicals' aren't checked.", "On 16 measured polarisabilities (of hydrides, halides, three metallocenes and OsO4), ωB97M-V is off by a mean of 0.31 Å³ (3.6%), which passes the limit of 6% that was set beforehand, as do its trends. It had no case like this one, so this counts as unchecked."], "vertical_ionisation_energy_eV": {"ωB97M-V": 8.57, "PBE0-D3(BJ)": 8.38, "r²SCAN-D4": 8.24, "B2GP-PLYP-D3(BJ)": 8.61}, "Hartree–Fock_orbitals_[binding_eV,kinetic_eV,electrons]": [[9.8, 47.6, 2, "moved to the ionisation energy"], [12.4, 45.3, 2], [12.9, 36.9, 4], [13.6, 35.1, 4], [14.1, 33.1, 2], [14.3, 38.3, 2], [14.7, 33.3, 8], [15.8, 41.3, 4], [16.0, 69.3, 4], [16.4, 36.1, 2], [16.5, 31.9, 2], [16.7, 77.0, 2], [16.8, 36.7, 2], [17.2, 74.9, 2], [17.4, 56.2, 2], [17.7, 68.6, 2], [17.9, 56.4, 2], [18.3, 63.9, 2], [18.8, 37.1, 2], [19.0, 72.2, 2], [19.6, 41.5, 2], [20.1, 56.7, 2], [21.6, 43.7, 4], [23.4, 39.8, 2], [25.5, 35.0, 4], [27.7, 42.1, 2], [28.1, 36.3, 2], [29.5, 37.8, 2], [32.5, 48.2, 2], [36.1, 48.5, 2], [41.9, 104.6, 4], [42.8, 97.8, 2], [306.4, 435.9, 16], [423.6, 601.8, 4], [714.2, 1013.3, 6]], "BEB_cross_section_Å²": {"10 eV": 0.212, "12 eV": 0.508, "15 eV": 1.62, "20 eV": 6.39, "30 eV": 15.3, "50 eV": 24.0, "70 eV": 26.7, "100 eV": 27.0, "200 eV": 22.5, "500 eV": 13.8, "1000 eV": 8.47}, "its_peak": {"eV": 87, "Å²": 27.2}, "BEB_rate_coefficient_for_Maxwellian_electrons_m³_per_s": {"kT = 2 eV": {"value": 3.6e-16, "with_the_methods'_highest_and_lowest_ionisation_energies": [3.6e-16, 4.2e-16]}, "kT = 3 eV": {"value": 3.1e-15, "with_the_methods'_highest_and_lowest_ionisation_energies": [3.1e-15, 3.3e-15]}, "kT = 5 eV": {"value": 2.4e-14, "with_the_methods'_highest_and_lowest_ionisation_energies": [2.4e-14, 2.5e-14]}, "kT = 10 eV": {"value": 1.5e-13, "with_the_methods'_highest_and_lowest_ionisation_energies": [1.5e-13, 1.5e-13]}}, "on_G₀W₀'s_levels": {"G₀W₀_levels_[binding_eV,kinetic_eV,electrons,make-up]": [[8.9, 49.9, 2, "80% N 2p"], [11.2, 53.5, 2, "37% N 2p, 22% C 2p"], [12.0, 39.3, 2, "66% C 2p"], [12.0, 43.9, 2, "41% C 2p, 28% H 1s"], [12.7, 40.1, 2, "55% C 2p, 24% H 1s"], [12.8, 33.9, 2, "62% C 2p, 30% H 1s"], [13.2, 41.9, 4, "43% C 2p, 25% H 1s"], [13.4, 76.9, 2, "76% F 2p"], [13.6, 56.6, 2, "39% F 2p, 28% C 2p"], [13.9, 33.7, 2, "52% C 2p, 33% H 1s"], [13.9, 47.5, 6, "38% C 2p, 30% F 2p"], [14.5, 70.7, 2, "72% F 2p"], [14.8, 33.9, 2, "59% C 2p, 21% H 1s"], [14.9, 56.4, 2, "50% F 2p, 33% C 2p"], [14.9, 75.5, 2, "84% F 2p"], [15.3, 50.6, 4, "42% F 2p, 34% C 2p"], [15.5, 40.3, 2, "44% C 2p, 23% H 1s"], [15.6, 34.0, 4, "60% C 2p, 20% H 1s"], [16.4, 64.5, 4, "66% F 2p"], [16.5, 40.8, 2, "38% C 2p, 23% F 2p"], [17.2, 44.7, 2, "43% C 2p, 23% F 2p"], [17.7, 35.7, 2, "45% C 2p, 28% N 2p"], [18.0, 49.5, 2, "36% F 2p, 29% C 2p"], [19.1, 41.9, 2, "26% C 2p, 21% C 2s"], [19.5, 41.5, 2, "21% N 2p, 20% C 2p"], [20.8, 40.7, 2, "28% C 2s, 24% N 2p"], [22.6, 35.9, 4, "48% C 2s, 32% H 1s"], [24.0, 43.5, 2, "40% C 2s, 21% C 2p"], [24.6, 37.1, 2, "44% C 2s, 25% H 1s"], [25.6, 38.8, 2, "58% C 2s"], [27.6, 48.6, 2, "38% N 2s, 26% C 2s"], [30.5, 49.4, 2, "40% N 2s, 30% C 2s"], [35.8, 105.5, 4, "88% F 2s"], [36.8, 96.3, 2, "81% F 2s"], [280.3, 435.5, 16, "99% C 1s", "DFT's"], [392.4, 601.2, 4, "100% N 1s", "DFT's"], [672.6, 1012.8, 6, "100% F 1s", "DFT's"]], "BEB_cross_section_Å²": {"10 eV": 0.152, "12 eV": 0.475, "15 eV": 2.36, "20 eV": 8.53, "30 eV": 18.7, "50 eV": 28.1, "70 eV": 30.8, "100 eV": 30.8, "200 eV": 25.5, "500 eV": 15.4, "1000 eV": 9.46}, "its_peak": {"eV": 84, "Å²": 31.1}, "BEB_rate_coefficient_for_Maxwellian_electrons_m³_per_s": {"kT = 2 eV": 4.2e-16, "kT = 3 eV": 4e-15, "kT = 5 eV": 3e-14, "kT = 10 eV": 1.8e-13}, "agreement": "Its first level, at 8.85 eV, is 3% above ωB97M-V's vertical ionisation energy. Its peak is 15% above that on Hartree–Fock's levels, and its rate at kT = 3 eV is 27% above theirs."}, "in_ωB97M-V": {"dipole_moment_D": 6.54, "mean_polarisability_Å³": 20.2}, "atoms_in_ωB97X-D3(BJ)_Å": "Si 0.000 0.000 0.000; F -1.344 -0.626 -0.672; F -0.655 0.382 1.416; F 0.153 1.247 -0.998; C -0.251 -3.584 -0.143; C 0.853 -2.784 -0.834; C 0.604 -2.631 -2.335; N 1.006 -1.475 -0.204; C 2.117 -0.960 0.372; C 3.402 -1.696 0.565; N 1.823 0.259 0.713; C 2.615 1.204 1.483; C 2.244 2.622 1.052; C 2.389 0.986 2.981; H -1.217 -3.069 -0.248; H -0.338 -4.587 -0.590; H -0.036 -3.699 0.931; H 1.806 -3.321 -0.694; H -0.333 -2.082 -2.509; H 0.525 -3.617 -2.818; H 1.424 -2.073 -2.813; H 3.791 -2.035 -0.407; H 3.229 -2.587 1.187; H 4.154 -1.063 1.050; H 3.683 1.039 1.254; H 2.403 2.760 -0.027; H 1.181 2.818 1.264; H 2.850 3.360 1.600; H 1.323 1.112 3.222; H 2.689 -0.031 3.282; H 2.973 1.708 3.573", "run_times": ["ωB97X-D3(BJ) relaxations of a neutral species, with its vibrations, and its single points in four functionals and with spin–orbit coupling, and its ions at that structure, its Hartree–Fock orbitals and its dipole in small fields, in PySCF (31 atoms): 1,566 s on 16 vCPUs (AMD EPYC).", "ωB97X-D3(BJ) single points of a neutral and its cation, with the neutral's Hartree–Fock orbitals and G0W0 levels, in PySCF (31 atoms): 359 s on 16 vCPUs (Intel Xeon)."]}